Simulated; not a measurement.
{"material": "amorphous Ta₉₀Sc₁₀ oxide", "family": "amorphous high-κ oxides", "design": {"base": "Ta", "second": "Sc", "second_percent": 10, "third": null, "third_percent": 0, "fourth": null, "fourth_percent": 0, "nitrogen": 0}, "nominal_atomic_percent": {"O": 70.59, "Sc": 2.94, "Ta": 26.47}, "method": "One cell of this glass, which learned potentials quenched from the melt and DFT then relaxed. One cell's values scatter about the glass's. Springs kept the hot anions from pairing. So fast a quench leaves more disorder than a real glass has, and the composition may really crystallise or unmix. VASP then calculated the cells in r²SCAN+rVV10 at one k-point, without spin. A cell counts as relaxed if no force is over 0.15 eV/Å. A learned potential proposes how the ions follow a strain or a field, and directions in which it slides are pinned. That can leave one cell's modulus a fifth too high. The moduli are Voigt's averages, an upper bound. Neighbours are counted within 1.32 times the cation's usual distance to its three nearest anions, and their means are over the cations. The mean bond length averages each kind of bond's median. The formation energy is from the elements' crystals and molecules, whose runs had their own cutoff and k-meshes, with no correction. The electrons' responses are plain r²SCAN's. The spectrum is of independent electrons on a finer mesh, with the empty bands raised by HSE06's shift. Tauc's line is fitted where α is 30,000 to 200,000 per cm, and no gap is given where it ends well below the cells' lowest transitions. The index is at 633 nm, from ε∞ in a finite field, with that spectrum's dispersion.", "check_against_measurements": {"summary": "Against measurements on dense films and bulk glasses of oxides and oxynitrides, this method's mean error, and its root-mean-square error in a change, were: density 1% low and 5% (45 cases); Young's modulus 18% low and 21% (29 cases); index 1% high and 3% (34 cases); dielectric constant κ 3% low and 37% (76 cases); Tauc gap 13% low and 23% (31 cases, and 1 with no value). Over amorphous materials of all sorts, they were 1% high and 2% for 50 bond lengths, and 1% high and 13% for 53 coordination numbers. No formation energy or thermal conductivity was compared.", "properties": {"density": {"bar": "met", "least_change_taken_as_resolved": "12%"}, "Young's modulus": {"bar": "missed, with an error in a change of 21% (23% among films), against a bar of 11% and 64% for predicting no change", "least_change_taken_as_resolved": "26%"}, "refractive index": {"bar": "missed, with an error in a change of 4.1% among films, against a bar of 3.5% and 19% for predicting no change", "least_change_taken_as_resolved": "7%"}, "dielectric constant κ": {"bar": "missed, with an error in a change of 37% (45% among films), against a bar of 15% and 90% for predicting no change", "least_change_taken_as_resolved": "57%"}, "Tauc gap": {"bar": "missed, with an error in a change of 23%, against a bar of 9% and 39% for predicting no change", "least_change_taken_as_resolved": "26%"}, "mean bond length": {"bar": "missed, with an error in a change of 2.7% among films, against a bar of 2% and 22% for predicting no change", "least_change_taken_as_resolved": "4%"}, "mean coordination number": {"bar": "missed, with an error in a change of 13% (15% among films), against a bar of 10% and 69% for predicting no change", "least_change_taken_as_resolved": "17%"}}}, "atoms_in_the_cell": {"O": 72, "Sc": 3, "Ta": 27}, "density_g_per_cm3": 7.405, "youngs_modulus_gpa": 87.225, "mean_coordination": 5.733, "mean_bond_length_angstrom": 1.963, "formation_energy_ev_per_atom": -3.08, "static_dielectric_constant": 18.439, "refractive_index": 2.111, "tauc_gap_ev": 4.603, "bulk_modulus_gpa": 73.249, "shear_modulus_gpa": 33.509, "electronic_dielectric_constant": 4.273, "hse06_gap_between_levels_at_gamma_ev": 4.411, "failures": [], "structure_from_the_learned_potential": {"cubic_cell_side_angstrom": 11.207, "positions_angstrom": {"O": [[10.541, 2.595, 11.159], [2.121, 0.166, 7.157], [3.54, 8.959, 7.571], [7.545, 9.418, 10.587], [11.11, 7.602, 4.016], [1.338, 3.433, 2.29], [6.504, 4.671, 7.437], [9.828, 4.298, 8.883], [3.708, 9.289, 4.313], [9.159, 4.906, 0.47], [5.219, 8.522, 9.761], [1.994, 0.064, 4.806], [2.685, 2.689, 4.407], [6.71, 5.381, 1.695], [5.685, 2.112, 5.764], [0.209, 5.965, 1.8], [4.66, 4.561, 5.862], [6.427, 11.17, 3.218], [7.819, 2.403, 1.155], [5.686, 0.666, 0.273], [8.164, 6.239, 6.398], [4.371, 9.975, 1.651], [6.444, 10.432, 8.431], [8.922, 9.308, 8.232], [9.398, 0.808, 7.478], [8.748, 5.834, 3.14], [0.102, 1.513, 4.726], [6.656, 5.878, 4.546], [1.023, 4.395, 10.88], [10.541, 8.638, 1.44], [11.045, 0.726, 2.048], [4.583, 7.079, 5.365], [8.948, 3.483, 6.054], [10.525, 6.807, 10.095], [8.651, 10.805, 1.894], [0.209, 9.869, 8.053], [6.491, 7.996, 7.177], [3.464, 3.763, 0.72], [8.023, 7.947, 1.375], [2.994, 10.626, 10.214], [10.496, 5.437, 5.184], [3.495, 6.191, 10.291], [5.198, 2.396, 2.717], [7.265, 10.689, 5.833], [7.78, 6.792, 9.363], [9.875, 3.225, 2.33], [7.637, 8.637, 3.879], [2.361, 7.933, 1.286], [10.054, 10.206, 4.175], [1.518, 8.533, 5.874], [3.21, 1.143, 2.005], [9.307, 0.305, 10.726], [4.54, 3.763, 9.183], [6.469, 2.008, 8.025], [2.49, 6.966, 3.555], [2.335, 2.351, 9.857], [4.57, 6.387, 7.837], [0.375, 0.956, 9.165], [3.265, 2.527, 7.047], [5.256, 7.514, 2.565], [1.829, 7.864, 9.218], [10.383, 9.392, 10.267], [4.082, 4.614, 3.335], [4.431, 0.687, 8.576], [1.428, 9.58, 2.928], [1.925, 5.65, 5.838], [10.857, 7.179, 7.342], [1.833, 4.534, 8.594], [7.625, 3.65, 3.828], [8.744, 1.127, 4.619], [4.535, 10.966, 6.081], [0.403, 2.529, 6.918]], "Sc": [[0.418, 3.215, 9.09], [5.662, 3.487, 4.341], [5.066, 10.599, 10.047]], "Ta": [[5.076, 0.551, 1.97], [2.586, 0.722, 9.001], [10.154, 10.995, 8.943], [8.031, 4.108, 2.018], [3.652, 8.52, 2.597], [5.179, 3.288, 7.481], [2.971, 4.395, 10.07], [0.035, 4.19, 1.237], [6.097, 6.286, 6.461], [0.71, 7.74, 2.294], [9.836, 1.88, 5.956], [0.498, 6.895, 5.663], [3.225, 3.015, 2.398], [9.543, 1.49, 1.069], [7.995, 10.54, 4.096], [8.99, 9.465, 0.595], [3.456, 5.788, 4.727], [0.085, 8.18, 8.9], [9.153, 5.625, 9.922], [8.668, 5.122, 5.037], [7.302, 8.659, 8.771], [1.947, 1.833, 5.887], [6.01, 0.428, 6.943], [7.134, 7.076, 2.797], [2.935, 9.827, 5.997], [0.397, 11.015, 3.597], [3.805, 7.582, 8.964]]}}, "structure_relaxed_by_dft": {"cubic_cell_side_angstrom": 11.145, "positions_angstrom": {"O": [[10.498, 2.571, 11.095], [2.124, 0.188, 7.124], [3.518, 8.931, 7.564], [7.484, 9.389, 10.511], [10.98, 7.615, 3.986], [1.306, 3.448, 2.305], [6.518, 4.668, 7.387], [9.751, 4.225, 8.811], [3.719, 9.241, 4.29], [9.069, 4.838, 0.452], [5.218, 8.459, 9.701], [2.048, 0.102, 4.773], [2.697, 2.746, 4.413], [6.614, 5.35, 1.655], [5.695, 2.113, 5.763], [0.136, 5.943, 1.769], [4.638, 4.543, 5.844], [6.389, 11.094, 3.217], [7.743, 2.362, 1.125], [5.662, 0.709, 0.267], [8.144, 6.263, 6.314], [4.357, 9.92, 1.588], [6.446, 10.379, 8.399], [8.909, 9.194, 8.188], [9.329, 0.792, 7.427], [8.68, 5.783, 3.065], [0.129, 1.508, 4.706], [6.605, 5.861, 4.496], [1.032, 4.381, 10.833], [10.481, 8.646, 1.446], [11.026, 0.71, 2.024], [4.528, 7.056, 5.339], [8.897, 3.482, 6.038], [10.368, 6.744, 10.013], [8.608, 10.778, 1.897], [0.239, 9.803, 8.004], [6.429, 8.011, 7.089], [3.434, 3.734, 0.726], [7.967, 7.906, 1.329], [2.996, 10.504, 10.198], [10.471, 5.375, 5.065], [3.501, 6.173, 10.29], [5.191, 2.409, 2.685], [7.261, 10.619, 5.822], [7.636, 6.714, 9.281], [9.781, 3.164, 2.317], [7.62, 8.58, 3.846], [2.344, 7.821, 1.266], [10.04, 10.166, 4.169], [1.518, 8.503, 5.835], [3.178, 1.13, 2.063], [9.264, 0.288, 10.67], [4.576, 3.766, 9.19], [6.478, 2.009, 8.03], [2.385, 6.921, 3.59], [2.356, 2.326, 9.825], [4.541, 6.337, 7.799], [0.389, 0.939, 9.116], [3.29, 2.544, 7.031], [5.203, 7.486, 2.557], [1.778, 7.737, 9.127], [10.336, 9.328, 10.21], [4.072, 4.616, 3.296], [4.41, 0.673, 8.542], [1.496, 9.514, 2.9], [1.913, 5.585, 5.867], [10.76, 7.114, 7.231], [1.834, 4.517, 8.556], [7.575, 3.626, 3.815], [8.704, 1.142, 4.568], [4.536, 10.926, 6.045], [0.404, 2.536, 6.895]], "Sc": [[0.42, 3.197, 9.058], [5.621, 3.471, 4.331], [5.08, 10.527, 10.018]], "Ta": [[5.058, 0.56, 1.966], [2.562, 0.674, 8.998], [10.098, 10.915, 8.885], [7.92, 4.069, 1.98], [3.599, 8.503, 2.563], [5.185, 3.292, 7.48], [2.974, 4.381, 10.042], [11.139, 4.158, 1.218], [6.067, 6.287, 6.408], [0.685, 7.688, 2.282], [9.786, 1.879, 5.926], [0.521, 6.858, 5.584], [3.186, 3.012, 2.416], [9.481, 1.474, 1.091], [7.975, 10.478, 4.082], [8.944, 9.436, 0.574], [3.417, 5.736, 4.719], [0.035, 8.088, 8.809], [9.015, 5.536, 9.831], [8.632, 5.096, 4.977], [7.253, 8.579, 8.72], [1.954, 1.849, 5.889], [6.008, 0.438, 6.934], [7.078, 7.039, 2.753], [2.946, 9.789, 5.965], [0.449, 10.964, 3.575], [3.773, 7.534, 8.929]]}}, "run_times": ["melt and quench on the learned potential PET-MAD-S 1.6, 4 runs (102 atoms): 4,509 to 6,427 s each on 4 vCPUs (Intel Xeon).", "r²SCAN+rVV10 relaxation in VASP, 6 runs (102 atoms): 672 to 2,174 s each on 16 vCPUs (AMD EPYC, Intel Xeon).", "r²SCAN response to a field in VASP, 4 runs (102 atoms): 1,351 to 3,453 s each on 16 vCPUs (AMD EPYC, Intel Xeon).", "r²SCAN response to a field in VASP (again, by damped steps, as the Born charges had missed their sum rule) (102 atoms): 5,191 s on 16 vCPUs (AMD EPYC).", "r²SCAN+rVV10 force constants in VASP, 4 runs (102 atoms): 556 to 804 s each on 16 vCPUs (AMD EPYC, Intel Xeon).", "r²SCAN+rVV10 elastic constants in VASP, 6 runs (102 atoms): 826 to 1,548 s each on 16 vCPUs (AMD EPYC, Intel Xeon).", "HSE06 levels in VASP, 4 runs (102 atoms): 285 to 415 s each on 16 vCPUs (AMD EPYC, Intel Xeon).", "r²SCAN optical spectrum in VASP, 4 runs (102 atoms): 686 to 1,069 s each on 16 vCPUs (AMD EPYC, Intel Xeon).", "melt and quench on the learned potential PET-MAD-S 1.6 (with VASP's single points, to correct its pressure), 2 runs (102 atoms): 4,855 to 9,723 s each on 4 vCPUs (AMD EPYC, Intel Xeon)."]}